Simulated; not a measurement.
{"formula": "Ac4PdO7", "space_group": "C2/m", "property": "Bader charges", "method": {"name": "r²SCAN, with Bader's analysis of the density", "program": "our DFT code", "known_error": "In our tests on over 100 crystals, our DFT code's and VASP's mean charges of an element differed by 0.01 e in the median, and by about 0.3 e at most, in perchlorates, where our DFT code's match a calculation with all the electrons."}, "notes": ["Sites are numbered by element in the order of the structure's list, and are given only where an element's atoms differ by 0.05 e or more.", "A Bader charge is not an oxidation state: in a salt it's usually smaller, and in an alloy it also counts how the atoms share the space.", "Our own script averages the atoms' charges, and gives any maximum of the density on a bond between two like atoms of a non-metal or metalloid to those atoms.", "The values leave out spin–orbit coupling."], "caution": "The crystal's structure or ground state is in some doubt; see the notes after the results.", "structure": {"cell": {"a": 13.926, "b": 4.163, "c": 9.623, "beta": 132.91}, "sites": [["Pd", "2a", 0, 0, 0], ["Ac", "4i", 0.2539, 0, 0.8454], ["Ac", "4i", 0.4173, 0, 0.6183], ["O", "2b", 0, 0.5, 0], ["O", "4i", 0.0855, 0, 0.8924], ["O", "4i", 0.2049, 0, 0.556], ["O", "4i", 0.3683, 0, 0.3036]], "relaxed_in": "r²SCAN", "starting_structure": "a calculated one from the Alexandria database"}, "values": {"mean_charges_e": {"Pd": 0.73, "Ac": 2.22, "O": -1.37}, "charges_of_unlike_sites_e": {"Ac1": 2.19, "Ac2": 2.25, "O1": -1.22, "O2": -1.29, "O3": -1.45, "O4": -1.46}, "mean_basin_volumes_Å3": {"Pd": 18.0, "Ac": 21.4, "O": 14.4}}, "ground_state": {"method": "r²SCAN", "program": "our DFT code", "energy_above_hull_meV_per_atom": 0, "magnetic_order": "none"}, "notes_on_the_results": {"notes": ["The remaining notes are on the crystal's structure and ground state.", "In our tests on compounds of Rh, Ir, Pd, Pt or Au with oxygen or a halogen, so narrow a gap in r²SCAN was typically 45 to 65% narrower than HSE06's, which may itself be too wide."]}, "run_times": {"this_property": ["Our DFT code, r²SCAN single point with Bader charges (12 atoms, 192 k-points): 67 s on 4 vCPUs (Intel Xeon)."]}}